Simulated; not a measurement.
{"formula": "Ni2InAl", "space_group": "P6_3/mmc", "property": "orbital make-up of the electronic states", "method": {"name": "r²SCAN, with Löwdin's projections of the states", "program": "our DFT code", "known_error": "In our tests on 61 crystals, our DFT code and VASP agreed within 0.05 eV on a centre and 1 point on a share nine times in ten, but another choice of orbitals often changes a share by 10 to 60% of itself, and typically moves a centre by 0.1 eV, or by 0.3 for an early metal's d and 0.7 for a metal's p."}, "notes": ["Our DFT code projects the states on free atoms' orbitals, made orthogonal by Löwdin's method, and our own script averages over energy, so counts and shares are approximate.", "A shell's centre is the mean energy of the middle 80% of its filled states, over all its element's atoms, and its marks are the means around their 10% and 90% points. Its count includes its share of the bonds, so a formally empty shell has one too.", "Energies are from the Fermi level, and states are counted down to −12 eV, or −17 for In 5s, In 5p and Al 3p. A shell may have gaps between its marks, so its centre is a mean and needn't be a level. Weight in a distant band can pull a mark far out, and the centre too.", "Densities of states are of both spins, and are converged to about 5%, except beside narrow peaks and in dips. Those at the Fermi level are averaged over about 0.1 eV, so beside a steep edge they take in its tail.", "The rest of the states lies in shells that aren't named, such as most elements' outer s, or in no orbital, as between the atoms. Most metals' empty p shells aren't projected on, so their neighbours' counts and shares take in part of that weight.", "These states are calculated without spin–orbit coupling, which would split In 5p."], "values": {"filled_shells": {"Ni 3d": {"electrons_per_atom": 8.9, "centre_eV": -1.86, "lower_mark_eV": -3.3, "upper_mark_eV": -0.8}, "In 5s": {"electrons_per_atom": 1.1, "centre_eV": -6.35, "lower_mark_eV": -9.2, "upper_mark_eV": -3.1}, "In 5p": {"electrons_per_atom": 2.4, "centre_eV": -3.58, "lower_mark_eV": -7.6, "upper_mark_eV": -0.7}, "Al 3p": {"electrons_per_atom": 2.2, "centre_eV": -4.07, "lower_mark_eV": -8.0, "upper_mark_eV": -1.0}}, "states_at_the_fermi_level_per_eV_per_atom": 0.42, "mean_states_per_eV_per_atom_in_ranges_from_the_fermi_level": {"−1.5 to 0 eV": 1.32, "−0.3 to 0 eV": 0.51, "0 to 0.3 eV": 0.36, "0 to 1.5 eV": 0.26}, "shares_at_the_fermi_level_percent": {"Ni 3d": 57, "In 5p": 16, "Al 3p": 13, "In 5s": 2, "the rest": 12}, "states_at_the_fermi_level_per_eV_per_atom_of_its_element": {"Ni 3d": 0.48, "In 5s": 0.032, "In 5p": 0.28, "Al 3p": 0.22}}, "structure": {"cell": {"a": 4.058, "c": 7.927}, "sites": [["Ni", "4f", "1/3", "2/3", 0.5821], ["In", "2c", "1/3", "2/3", 0.25], ["Al", "2a", 0, 0, 0]], "relaxed_in": "r²SCAN", "starting_structure": "a calculated one from the Alexandria database"}, "ground_state": {"method": "r²SCAN", "program": "our DFT code", "energy_above_hull_meV_per_atom": 91, "magnetic_order": "none"}, "notes_on_the_results": {"notes": ["Within 1.5 eV of the Fermi level the density of states, per eV and atom and averaged over about 0.1 eV, is highest (2.30) at −1.35 eV. It stays above half of that from −2.78 to −0.73 eV, which reaches beyond those 1.5 eV. Within 1.5 eV of the Fermi level it is lowest (0.19) at the upper end of that range."]}, "run_times": {"this_property": ["Our DFT code, r²SCAN single point with density of states (8 atoms, 500 k-points, 3,249-point k-mesh for the density of states): 53 s on 4 vCPUs (Intel Xeon)."]}}